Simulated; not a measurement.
{"property": "binding energies and charge levels of a defect pair", "host": "silicon", "formula": "Si", "space_group": "Fd-3m", "defect": "As on a site of Si next to N on a site of Si", "symbol": "As_Si–N_Si", "method": "The defects' values and the gaps are calculated by DFT, and not measured. The main ones are the hybrid HSE06's, with r²SCAN's beside them where those were obtained. The program is the DFT code, a plane-wave PAW code, at 420 eV, with one mean-value k-point in each supercell. In every functional the cell is held at r²SCAN's lattice, and the host's sites and the distances between them are r²SCAN's. At each charge r²SCAN relaxed many starts in the small cell (sites, bonds made or broken, spins and random moves), and the best of those in the main cell. HSE06 then relaxed the best few at the charges that might be stable, with further starts where a carrier might settle on one atom. In the main cell the lowest states' energies add r²SCAN's change from that k-point to a 2×2×2 mesh. Charged cells have Kumagai and Oba's correction (Phys. Rev. B 89, 195205), by our own code, with the static permittivity. Band edges are the perfect crystal's in the same functional, a hybrid's from a coarse mesh plus r²SCAN's change to a fine one, and they aren't shifted to the measured gap. As a check of the size, r²SCAN's lowest structures were relaxed again in the large cell. There is no spin–orbit coupling, dispersion term or vibrational energy. Each run's spin is collinear and fixed. Open shells with no net spin were tried only on dangling bonds in a covalent crystal, or where some moments had turned over by themselves. Holes on separate anions were mostly tried only with parallel spins, so their net spin is undecided.", "known_error": "Against 60 measured levels of pairs, most of them in Si and none a deep one in an oxide, this method's HSE06 missed by 0.09 eV on average and by at most 0.42, so close levels or spins may be in the wrong order, and 14 of the 60 came out metastable or at or beyond a band's edge. Against 18 measured binding energies HSE06 missed by 0.21 eV on average and by at most 0.74, nearly always binding too strongly. Other functionals' values weren't checked against measurements. Levels in wide-gap oxides and nitrides are probably less sure, since they move with the share of exact exchange. The large cell moved about 95% of r²SCAN's levels and bindings by 0.09 eV or less, though it tends to move a layered host's further. Searching 61 defects again, with three times the random moves, found a lower state in HSE06 for 5 of them, by 0.2 to 0.5 eV, and at 7 of 183 stable charges.", "definitions": "The two parts are nearest neighbours of their kinds of site, and an interstitial lies beside its partner or on an atom beside it. A binding energy is the separate parts' energy less the pair's, so it's positive where they attract. At a fixed charge the parts share it in the cheapest way that their counted states allow, which may leave a hole (h⁺) or an electron (e⁻) to the crystal. At a given Fermi level each has its own stable charge, and electrons come and go at that level. A neutral defect is the lowest of its neutral state and its charged ones with their carriers given to the crystal, at the band's edge or self-trapped. Each charge has the lowest sites, shape and spin that were found for it, so a level may join states on unlike sites. Levels are thermodynamic. Stable charges, structures and unlabelled values are HSE06's. A level at or just beyond an edge is of a localised state, and may lie inside the real gap, above all where HSE06's is too narrow. Another functional's values are for the same charges, from its own valence band, and may lie outside its own gap. They're left out where no such state was obtained in it, or its lowest isn't counted. A state isn't counted if a carrier has over 30% of its weight spread on the far half of the atoms, so shallow, hydrogen-like levels are missing, and such a donor or acceptor shows as charged across the gap. Nor is one in which the host breaks down at an extreme charge, by joining its anions with more holes than the parts bring or by further atoms leaving their sites, though most that have a milder charge's shape do count, as do most pairs with v_O at +2. Such states weren't searched in full. A state's energy is its cell's less the perfect cell's, with its electrons exchanged at the valence band's top and no reservoir for its atoms. Its nearest atoms are in Å from its middle. An atom's moment is the spin in its share of the cell, which can be a neighbour's dangling bond's. A small v is a vacancy.", "notes_with_values_in_HSE06_unless_they_name_another_method": [], "band_gap_eV": {"HSE06": 1.14, "r2SCAN": 0.77}, "binding_energies": {"at_fixed_charge": [{"reaction": "As_Si(+1) + N_Si(-1) → As_Si–N_Si(0)", "binding_eV": {"HSE06": 1.56, "r2SCAN": 1.53, "r2SCAN_in_the_large_cell": 1.52}}], "by_fermi_level_in_HSE06": [{"fermi_level": "the valence band's top", "reaction": "As_Si(+1) + N_Si(+1) + 2 e⁻ → As_Si–N_Si(0)", "binding_eV": {"HSE06": 0.17}}, {"fermi_level": "mid-gap", "reaction": "As_Si(+1) + N_Si(0) + e⁻ → As_Si–N_Si(0)", "binding_eV": {"HSE06": 1.21}}, {"fermi_level": "the conduction band's bottom", "reaction": "As_Si(+1) + N_Si(-1) → As_Si–N_Si(0)", "binding_eV": {"HSE06": 1.56}}], "between_neutral_defects_in_HSE06": {"binding_eV": {"HSE06": 1.78}, "with_their_carriers_in_the_crystal": ["As_Si(+1)"]}}, "stable_charges_in_HSE06": [0], "charge_transition_levels": [], "parts_alone": {"As_Si": {"stable_charges_in_HSE06": [1], "charge_transition_levels": []}, "N_Si": {"stable_charges_in_HSE06": [1, 0, -1], "charge_transition_levels": [{"transition": "(+1/0)", "above_valence_band_eV": {"HSE06": 0.47, "r2SCAN": 0.17, "r2SCAN_in_the_large_cell": 0.17}, "below_conduction_band_in_HSE06_eV": 0.68}, {"transition": "(0/-1)", "above_valence_band_eV": {"HSE06": 0.93, "r2SCAN": 0.68, "r2SCAN_in_the_large_cell": 0.67}, "below_conduction_band_in_HSE06_eV": 0.22}]}}, "states": [{"method": "HSE06, with r²SCAN's change to the finer mesh in its energy", "charge": 0, "stable_for_fermi_levels_eV": [0.0, 1.14], "net_spin_μB": 0, "structure": "One As lies on a 4-fold site of Si, with 3 Si at 2.37 to 2.38 Å. One N lies 0.75 Å from a 4-fold site of Si, with 3 Si at 1.82 to 1.83 Å. Those two atoms are 3.09 Å apart.", "energy_eV": {"HSE06": -3967.869}, "of_which_Kumagai_Oba_correction_eV": 0, "nearest_atoms": ["As -0.89 0.89 0.89", "N 0.89 -0.89 -0.89", "Si 1.70 -1.70 0.53", "Si -0.53 -1.70 -1.70", "Si 1.70 0.53 -1.70", "Si -2.31 2.31 -0.37", "Si 0.37 2.31 2.31", "Si -2.31 -0.38 2.31", "Si 0.51 -3.20 -3.20", "Si 3.20 -0.51 -3.20", "Si 3.20 -3.20 -0.51"]}], "search": {"charges_tried": [-2, -1, 0, 1, 2, 3, 4], "r2SCAN_relaxations_in_the_small_cell": 297, "r2SCAN_relaxations_in_the_main_cell": 13, "HSE06_relaxations": 1}, "host_crystal": {"lattice": "relaxed in r²SCAN", "primitive_cell_Å": ["0.0000 2.7221 -2.7221", "-2.7221 -2.7221 0.0000", "0.0000 2.7221 2.7221"], "atoms_Å": ["Si -2.0415 0.6805 -2.0416", "Si -0.6805 2.0416 2.0416"], "static_permittivity_in_r2SCAN_xx_yy_zz": [11.7, 11.7, 11.7], "supercells": {"small": {"atoms": 64, "nearest_image_Å": 10.9}, "main": {"atoms": 216, "nearest_image_Å": 16.3, "matrix": [[-3, -6, -3], [-3, 0, 3], [-3, 0, -3]], "k_point": [0.23, -0.23, -0.25]}, "large": {"atoms": 512, "nearest_image_Å": 21.8}}}, "run_times": ["search of many r²SCAN relaxations, four at a time, in the small cell, 11 runs (64 atoms): 279 to 1,359 s each on 16 vCPUs (AMD EPYC, Intel Xeon).", "r²SCAN relaxation, in the main cell, 17 runs: 70 to 322 s each on 8 vCPUs (AMD EPYC).", "HSE06 band edges, in the primitive cell (2 atoms): 7 s on 32 vCPUs (AMD EPYC).", "r²SCAN band edges, in the primitive cell, 2 runs (2 atoms): 6 to 14 s each on 32 vCPUs (AMD EPYC).", "HSE06 relaxation, in the main cell, 2 runs: 7 to 8 s each on one H100.", "r²SCAN single point, in the main cell on 2×2×2 k-points, 8 runs: 87 to 1,463 s each on 16 vCPUs (AMD EPYC, Intel Xeon).", "r²SCAN single point, in the main cell: 77 s on 8 vCPUs (AMD EPYC).", "r²SCAN relaxation, in the large cell: 113 s on 32 vCPUs (AMD EPYC).", "r²SCAN relaxation, in the large cell: 9 s on one H100."]}